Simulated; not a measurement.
{"film": "amorphous In–Ga–Zn oxide (In:Ga:Zn = 1:3:2)", "defect": "an oxygen vacancy", "method": "Plane-wave PAW DFT in VASP 6.6.1, with the potentials In_d, Ga_d_GW, Zn, O and H, at 450 eV, in a periodic amorphous cell of about 72 metal atoms, made self-consistent at the one k-point (¼, ¼, ¼). Each run begins with a rough one in PBEsol, which in a charged cell gives a BRMIX warning, as it starts from neutral atoms. Every run is a single point at a structure that r²SCAN relaxed in our DFT code, in a cell that a learned potential had quenched. A defect's structure is a minimum from a search about one site. It needn't be the lowest there, nor its charge the stable one. The cell has one defect for about 100 O, and a uniform background cancels any charge. Its O are matched to the perfect film's by the least movement, which also names any vacant site, and a distance from the defect is from the nearest of that site and its H. r²SCAN and LAK are meta-GGAs, and HSE06 is a screened hybrid. A quadrupole coupling, as NMR sees it, is C_Q = eQV_zz/h, where V_zz is the largest principal value in size of the electric field gradient at the nucleus, with the atoms at rest and no spin. η is that tensor's asymmetry, from 0 to 1, and near 1 the sign of C_Q means little. Q is 2.85783 for ²H, −25.58 for ¹⁷O, 772 for ¹¹⁵In, 107 for ⁷¹Ga and 122 for ⁶⁷Zn, in mb (Pyykkö, Mol. Phys. 116, 1328, 2018), the last good to 8%. The cores are frozen, so their polarisation is left out. The atoms described are any H, any hydroxyl's O, the nearest metal to any H on metal and, where electrons are trapped, the nearby metal or pair of metals whose spheres gain most s electrons in r²SCAN. Beside an H, those must also match the metals that hold the electrons in our DFT code. If that leaves no O or no metal, the most changed one is added, which is that within 4 Å whose 1s level the defect moves most, up or down. In, Ga and Zn count as bonded to O within 2.65, 2.35 and 2.5 Å, and to H within 2.45, 2.2 and 2.25, and H to O within 1.3. Sites with no such form, which can be most of them, give no value. Two sites that lead to one form count once, and a quantity is over those that have it in all its methods.", "film's_making": "The film is modelled by 8 cubic, periodic and stoichiometric cells of 168 atoms, with no surface and no hydrogen of their own. A learned potential cooled each from a melt, at 10 K/ps from 1,900 to 700 K, at no pressure. r²SCAN relaxed the cells to zero pressure, though a cube keeps a shear stress of about 1 GPa, and aged them: it put a vacancy (neutral, and +2) or a proton at each O, or a hydride beside each metal atom, relaxed, undid that and relaxed again, and kept any form that was over 0.04 eV lower with no O–O or metal–metal bond. A wider search can still find lower ones. A sputtered or ALD film isn't made so, and its structure may differ.", "known_errors": "Against PySCF's r²SCAN with all electrons in 11 small molecules, the gradients at In, Ga and Zn were on average 10 to 12% too small with the usual potentials, and 2 to 4% with semicore ones, which free the next s and p shells. With either they were about 4% too small at O, and 3% too large at H. In four cells of amorphous InGaZnO₄, semicore potentials raised In's by 10%, Ga's by 9% and Zn's by 4%. No value here is corrected for that. In five defects' cells with the usual potentials, a cutoff of 600 eV or four k-points moved an element's in r²SCAN by under 1% on average. No larger cell was tried, and no second code has repeated a film.", "lab_check": "Against seven measured couplings of Zn, Ga and O in crystalline oxides and hydroxides, r²SCAN's median miss was 20%, which misses our bar of 15%, LAK's 20% and HSE06's 18%. r²SCAN's were 20 to 26% too small at three Ga, 43% at the one Zn, and up to 17% too large at three O. With semicore potentials, which we tried afterwards, its median miss was 18%. We found none at In or H, or in a film.", "summary_of": "Quadrupole couplings", "density_g/cm³": 5.48, "cells": 8, "the size of ¹¹⁵In's C_Q at a metal with a share of the trapped electrons at charge 0, in MHz": {"values": 15, "how_many_of_those_are_of_a_form_that": {"lies over another that a wider search found at its site": 1, "leaves a lasting rearrangement of the film": 1}, "mean": {"r²SCAN": 287, "LAK": 291, "HSE06": 305}, "standard_deviation": {"r²SCAN": 71, "LAK": 72, "HSE06": 73}, "least": {"r²SCAN": 167, "LAK": 172, "HSE06": 182}, "most": {"r²SCAN": 412, "LAK": 422, "HSE06": 434}, "mean_by_the_atom's_neighbours,_or_for_a_hydroxyl's_H_by_its_O's": {"3 O (6 values)": {"r²SCAN": 319, "LAK": 325, "HSE06": 338}, "4 O (7 values)": {"r²SCAN": 261, "LAK": 264, "HSE06": 278}}}, "the size of ¹¹⁵In's C_Q at the most changed metal within 4 Å at charge +2, in MHz": {"values": 6, "how_many_of_those_are_of_a_form_that": {"lies over another that a wider search found at its site": 1, "leaves a lasting rearrangement of the film": 1}, "mean": {"r²SCAN": 209, "LAK": 205, "HSE06": 221}, "standard_deviation": {"r²SCAN": 105, "LAK": 102, "HSE06": 110}, "least": {"r²SCAN": 119, "LAK": 117, "HSE06": 127}, "most": {"r²SCAN": 379, "LAK": 371, "HSE06": 398}}, "the size of ¹⁷O's C_Q at the most changed O within 4 Å at charge +2, in MHz": {"values": 33, "how_many_of_those_are_of_a_form_that": {"leaves a lasting rearrangement of the film": 11, "lies over another that a wider search found at its site": 5}, "mean": {"r²SCAN": 4.31, "LAK": 4.07, "HSE06": 4.46}, "standard_deviation": {"r²SCAN": 1.36, "LAK": 1.27, "HSE06": 1.41}, "least": {"r²SCAN": 1.9, "LAK": 1.88, "HSE06": 1.9}, "most": {"r²SCAN": 7.03, "LAK": 6.64, "HSE06": 7.25}, "mean_by_the_atom's_neighbours,_or_for_a_hydroxyl's_H_by_its_O's": {"Ga2Zn (5 values)": {"r²SCAN": 4.62, "LAK": 4.33, "HSE06": 4.8}, "Ga3 (3 values)": {"r²SCAN": 4.98, "LAK": 4.69, "HSE06": 5.14}, "InGa2 (5 values)": {"r²SCAN": 5.86, "LAK": 5.54, "HSE06": 6.06}, "InGa2Zn (6 values)": {"r²SCAN": 2.67, "LAK": 2.55, "HSE06": 2.75}, "InGaZn (3 values)": {"r²SCAN": 5.5, "LAK": 5.17, "HSE06": 5.68}, "InGaZn2 (3 values)": {"r²SCAN": 3.07, "LAK": 2.91, "HSE06": 3.19}}}, "the size of ¹⁷O's C_Q at the most changed O within 4 Å at charge 0, in MHz": {"values": 32, "how_many_of_those_are_of_a_form_that": {"lies over another that a wider search found at its site": 1, "leaves a lasting rearrangement of the film": 2}, "mean": {"r²SCAN": 4.22, "LAK": 3.96, "HSE06": 4.36}, "standard_deviation": {"r²SCAN": 1.3, "LAK": 1.21, "HSE06": 1.35}, "least": {"r²SCAN": 1.58, "LAK": 1.55, "HSE06": 1.67}, "most": {"r²SCAN": 6.15, "LAK": 5.78, "HSE06": 6.33}, "mean_by_the_atom's_neighbours,_or_for_a_hydroxyl's_H_by_its_O's": {"Ga2Zn (10 values)": {"r²SCAN": 4.94, "LAK": 4.61, "HSE06": 5.13}, "GaZn3 (5 values)": {"r²SCAN": 3.35, "LAK": 3.22, "HSE06": 3.42}, "InGa2 (3 values)": {"r²SCAN": 5.86, "LAK": 5.54, "HSE06": 6.07}, "InGa2Zn (4 values)": {"r²SCAN": 2.48, "LAK": 2.38, "HSE06": 2.58}, "InGaZn (3 values)": {"r²SCAN": 5.08, "LAK": 4.74, "HSE06": 5.25}}}, "the size of ⁶⁷Zn's C_Q at a metal with a share of the trapped electrons at charge 0, in MHz": {"values": 7, "how_many_of_those_are_of_a_form_that": {"leaves a lasting rearrangement of the film": 2}, "mean": {"r²SCAN": 21.5, "LAK": 22.2, "HSE06": 22.5}, "standard_deviation": {"r²SCAN": 7.9, "LAK": 7.9, "HSE06": 8.0}, "least": {"r²SCAN": 12.8, "LAK": 13.3, "HSE06": 13.4}, "most": {"r²SCAN": 36.5, "LAK": 37.2, "HSE06": 37.3}}, "the size of ⁶⁷Zn's C_Q at the most changed metal within 4 Å at charge +2, in MHz": {"values": 13, "how_many_of_those_are_of_a_form_that": {"leaves a lasting rearrangement of the film": 5, "lies over another that a wider search found at its site": 2}, "mean": {"r²SCAN": 36.9, "LAK": 37.5, "HSE06": 37.5}, "standard_deviation": {"r²SCAN": 15.8, "LAK": 16.0, "HSE06": 16.0}, "least": {"r²SCAN": 8.3, "LAK": 8.6, "HSE06": 8.9}, "most": {"r²SCAN": 56.8, "LAK": 57.7, "HSE06": 56.5}, "mean_by_the_atom's_neighbours,_or_for_a_hydroxyl's_H_by_its_O's": {"3 O (4 values)": {"r²SCAN": 51.3, "LAK": 51.9, "HSE06": 52.6}, "4 O (7 values)": {"r²SCAN": 28.8, "LAK": 29.3, "HSE06": 29.1}}}, "the size of ⁷¹Ga's C_Q at a metal with a share of the trapped electrons at charge 0, in MHz": {"values": 35, "how_many_of_those_are_of_a_form_that": {"lies over another that a wider search found at its site": 1, "leaves a lasting rearrangement of the film": 1}, "mean": {"r²SCAN": 18.6, "LAK": 19.5, "HSE06": 19.5}, "standard_deviation": {"r²SCAN": 6.2, "LAK": 6.4, "HSE06": 6.5}, "least": {"r²SCAN": 5.4, "LAK": 5.7, "HSE06": 5.8}, "most": {"r²SCAN": 30.0, "LAK": 31.0, "HSE06": 31.6}, "mean_by_the_atom's_neighbours,_or_for_a_hydroxyl's_H_by_its_O's": {"3 O (32 values)": {"r²SCAN": 19.0, "LAK": 20.0, "HSE06": 20.0}, "4 O (3 values)": {"r²SCAN": 14.2, "LAK": 14.2, "HSE06": 14.7}}}, "the size of ⁷¹Ga's C_Q at the most changed metal within 4 Å at charge +2, in MHz": {"values": 14, "how_many_of_those_are_of_a_form_that": {"leaves a lasting rearrangement of the film": 5, "lies over another that a wider search found at its site": 2}, "standard_deviation": {"r²SCAN": 15.2, "LAK": 15.2, "HSE06": 15.6}, "least": {"r²SCAN": 7.4, "LAK": 7.4, "HSE06": 7.7}}}